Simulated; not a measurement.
{"formula": "KMnRhCl6", "space_group": "P312", "property": "Bader charges", "method": {"name": "r²SCAN+U+rVV10 (U = 1.7 eV on Mn), with Bader's analysis of the density", "program": "our DFT code", "known_error": "In our tests on over 100 crystals, our DFT code's and VASP's mean charges of an element differed by 0.01 e in the median, and by about 0.3 e at most, in perchlorates, where our DFT code's match a calculation with all the electrons."}, "notes": ["A Bader charge is not an oxidation state: in a salt it's usually smaller, and in an alloy it also counts how the atoms share the space.", "Our own script averages the atoms' charges, and gives any maximum of the density on a bond between two like atoms of a non-metal or metalloid to those atoms.", "The remaining notes are on the crystal's structure and ground state.", "In our tests on five chlorides and bromides, the gap in r²SCAN with a U was up to 1.5 eV too narrow.", "r²SCAN+U+rVV10 can choose the wrong magnetic order, or give one to a crystal that really has none."], "caution": "The crystal's structure or ground state is in some doubt; see the notes after the results.", "structure": {"cell": {"a": 6.321, "c": 6.81}, "sites": [["K", "1a", 0, 0, 0], ["Mn", "1d", "1/3", "2/3", 0.5], ["Rh", "1f", "2/3", "1/3", 0.5], ["Cl", "6l", 0.3738, 0.0217, 0.7006]], "relaxed_in": "r²SCAN+U+rVV10 (U = 1.7 eV on Mn)", "starting_structure": "a calculated one from the Alexandria database"}, "values": {"mean_charges_e": {"K": 0.88, "Mn": 1.45, "Rh": 1.04, "Cl": -0.56}, "mean_basin_volumes_Å3": {"K": 21.6, "Mn": 11.3, "Rh": 13.2, "Cl": 30.2}}, "ground_state": {"method": "r²SCAN+U+rVV10", "program": "our DFT code", "energy_above_hull_meV_per_atom": 31, "magnetic_order": "ferromagnetic", "kind_of_order_is_decided_in_this_method": false}, "notes_on_the_results": {"notes": ["The basins leave out 4% of the cell, where the density is under 0.001 electrons per bohr³.", "The remaining notes are on the crystal's structure and ground state.", "The magnetic order is undecided, since the lowest states are too close to rank with confidence."]}, "run_times": {"this_property": ["Our DFT code, r²SCAN+U+rVV10 single point with Bader charges (9 atoms, 192 k-points, spin-polarised): 3.0 min on 4 vCPUs (Intel Xeon)."]}}